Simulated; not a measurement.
{"formula": "TlSbCl4", "space_group": "P2_1/c", "property": "Mössbauer parameters", "of": {"nucleus": "121Sb"}, "method": {"name": "r²SCAN+rVV10", "program": "dft", "known_error": "In our tests its isomer shifts missed 16 measured ones by 0.5 mm/s on average, and its quadrupole couplings missed 83 measured ones of various elements, three of them Sb's, by 10% in the median."}, "notes": ["The parameters are for atoms at rest. Velocities are for the γ ray of 37.13 keV. The coupling is eQVzz, for the ground level's tabulated quadrupole moment Q of −543 mb (Stone, IAEA, INDC(NDS)-0833, 2021).", "The isomer shift is against InSb, from the density at the nucleus by a straight line that is fitted to the measured shifts of 16 sites. In our tests that line put InSb itself at +0.47 mm/s, and not at zero. How well it ranks similar crystals hasn't been tested.", "Spin–orbit coupling is left out, which can move the gradients at and beside Tl and Sb. In our tests it moved some heavy elements' by next to nothing, and Bi's in Bi₂Se₃ by over half.", "The remaining notes are on the crystal's structure and ground state.", "Without spin–orbit coupling, the gap in r²SCAN+rVV10 of a halide of Tl or Pb is typically about 10% too narrow.", "With spin–orbit coupling a gap in r²SCAN+rVV10 is usually too narrow, so it needn't be nearer the real one than the gap without."], "caution": "The crystal's structure or ground state is in some doubt; see the notes after the results.", "structure": {"cell": {"a": 8.778, "b": 8.488, "c": 9.219, "beta": 100.53}, "sites": [["Tl", "4e", 0.1119, 0.2494, 0.5264], ["Sb", "4e", 0.3564, 0.6699, 0.2416], ["Cl", "4e", 0.0778, 0.5691, 0.2476], ["Cl", "4e", 0.2428, 0.5879, 0.6333], ["Cl", "4e", 0.3153, 0.5619, 0.9968], ["Cl", "4e", 0.3825, 0.2012, 0.8167]], "relaxed_in": "r²SCAN+rVV10", "starting_structure": "a calculated one from the Alexandria database"}, "values": {"sites": {"Sb": {"isomer_shift_mm_per_s": -7.04, "quadrupole_coupling_mm_per_s": 9.24, "Vzz_1e21_V_per_m2": -21.1, "asymmetry": 0.13, "Vzz_axis": "at 40° to its shortest bond (to Cl)"}}}, "ground_state": {"method": "r²SCAN+rVV10", "program": "dft", "energy_above_hull_meV_per_atom": 6, "magnetic_order": "none"}, "notes_on_the_results": {"notes": ["By Löwdin's projections, Sb's valence shell holds 1.87 s and 2.03 p electrons, of which the p orbital along the axis of Vzz holds 0.78 electrons, and the two across it 0.62 each on average. These counts move charge from anions to cations, so they compare only between sites with like neighbours, and to about 0.03 electron. In our tests an imbalance of under 0.2 electron followed the gradient poorly. In a few test crystals an s electron was worth about −19 mm/s of shift, and a p electron +1.", "The remaining notes are on the crystal's structure and ground state.", "The crystal's relaxation moved far from the starting structure."]}, "run_times": {"this_property": ["r²SCAN+rVV10 single point with electric field gradients (24 atoms, 60 k-points): 26 s on 16 vCPUs (Intel Xeon).", "r²SCAN+rVV10 single point (24 atoms, 60 k-points): 29 s on 16 vCPUs (Intel Xeon).", "Together these used 15 vCPU-minutes."]}}